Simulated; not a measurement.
{"material": "Nb₃Rh on CdS(0001)", "family": "metallic compounds on III–V and II–VI semiconductors", "design": {"semiconductor": "CdS", "face": "(0001)", "contact": "Nb3Rh"}, "name": "Nb₃Rh on CdS(0001)", "semiconductor": "CdS", "semiconductor_face": "(0001)", "contact": "Nb3Rh", "contact_structure": "relaxed from COD 1538197", "contact_space_group": "Pm-3n", "spin": "none, so any magnetic order is left out", "terminating_element": null, "segregated_element": null, "method": "Periodic cells of alternating semiconductor and contact, each with two interfaces and its own orientation of the contact, which takes the strain. The learned potential PET-MAD chose each cell's endings and arrangement. Our DFT code then relaxed all but the semiconductor's middle in r²SCAN (PAW, 480 eV). A barrier joins r²SCAN's Fermi level to the bulk's HSE06 band edges through the electrostatic potential in that middle, with spin–orbit coupling in the valence edge. It is the named face's, and the interface energy is the mean of that face's and the opposite one's. The interface energy is against the bulk semiconductor and the strained contact, whose strain energy is the learned potential's, at the chemical potentials given, which are in the middle of any range that is left free, and against the pure element for any added atoms. That with no reservoir has each cell at the potentials that favour it least, of those that the two crystals allow. A relaxation has settled once its forces are under 0.12 eV/Å and the next step promises under 0.03 eV, or once they are under 0.35 eV/Å and two steps have gained under 0.03 eV.", "check_against_measurements": {"summary": "This method failed its comparison with measurements on such contacts. Against 47 published barriers of cleanly laid contacts on III–V crystals, nearly all pure metals and two on an antimony-covered face, it was 0.30 eV off (root mean square), and 0.19 eV too low on average. The difference between two contacts on one crystal was 0.22 eV off, which is worse than the 0.17 eV of predicting none, though the difference between two semiconductors under one metal did beat that. These compounds, the ordered alloys and interface energies are unchecked. So these values are this method's, and aren't known to be a real contact's.", "properties": {}}, "notes": ["on this polar face the barrier is rough, as the potential's slope in the semiconductor's middle is followed in a straight line to the face", "every interface is clean and at 0 K; the search lets the outer 3 to 4 Å of each crystal mix, which for a reactive metal can take up most or all of the contact, as that may be only 11 Å thick", "the search is short and can miss the lowest arrangement, and the barriers have no image lowering or band bending", "the k-mesh is shifted to leave out the zone's centre, so states at a band's very edge aren't sampled; a negative barrier means that the Fermi level lies in the band, and its size is rough", "VASP supplied the band edges' small steps from the k-mesh to the true extrema, and the spin–orbit shift", "the search could add or remove outer atoms, so the element that meets the contact needn't be the one that usually ends this face", "the comparison with measurements above has no II–VI crystal; in a separate one, electron barriers on ZnS, ZnTe and CdTe were nearly 0.4 eV too low"], "caution": "Some of these results are doubtful; see the notes after them.", "electron_barrier_eV": -0.44, "hole_barrier_eV": 2.6, "hse06_band_gap_eV": 2.16, "interface_energy_J_per_m2": -0.18, "interface_energy_with_no_reservoir_J_per_m2": 0.68, "values_are": "means over the cells", "cells_without_a_result": 0, "barrier_standard_error_eV": 0.14, "barrier_standard_error_is": "from the 0.14 eV by which such a contact's cells usually scatter", "chemical_potentials_against_the_elements_eV": {"Cd": -0.81, "S": -0.81, "Nb": -0.21, "Rh": -0.63}, "cells": [{"contact_face": "(111)", "contact_strains_percent": [-0.8, -0.8], "area_angstrom2": 45.2, "formula": "Cd20Nb24Rh8S26", "electron_barrier_eV": -0.44, "hole_barrier_eV": 2.6, "interface_energy_J_per_m2": -0.18, "rough_electron_barrier_at_the_opposite_face_eV": 0.59, "depth_of_the_deepest_atom_whose_bonding_differs_from_the_bulks_angstrom": 3.7, "k_mesh": [4, 4, 1], "largest_force_eV_per_angstrom": 0.065, "relaxation_settled": true, "thickest_mixed_layer_angstrom": 0.0, "contact_atoms": 32, "contact_atoms_over_3.6_angstrom_from_the_semiconductors": 17, "structure_from_the_learned_potential": {"lattice_angstrom": [[0.0, 7.223, 0.0], [-6.256, -3.612, 0.0], [1.597, 0.341, 37.358]], "species": ["Nb", "Nb", "Nb", "Rh", "Nb", "Nb", "Nb", "Rh", "Nb", "Nb", "Nb", "S", "S", "S", "S", "Cd", "Cd", "S", "S", "S", "Cd", "Cd", "Cd", "S", "S", "S", "Cd", "Cd", "Cd", "S", "S", "S", "Cd", "Cd", "Cd", "S", "S", "S", "Cd", "Cd", "Cd", "S", "S", "S", "Cd", "Cd", "Cd", "S", "S", "S", "Cd", "Cd", "Cd", "S", "S", "S", "S", "Rh", "Nb", "Nb", "Nb", "Rh", "Nb", "Nb", "Nb", "Rh", "Nb", "Nb", "Nb", "Rh", "Nb", "Nb", "Nb", "Rh", "Nb", "Nb", "Nb", "Rh"], "cartesian_positions_angstrom": [[-6.241, -3.059, -17.102], [-3.156, 0.615, -17.099], [-1.647, 5.052, -17.088], [-3.699, 3.284, -16.293], [-5.718, 1.397, -15.719], [-1.063, 2.443, -15.677], [-4.272, -1.234, -15.666], [-1.553, -0.347, -15.126], [-3.572, 1.439, -13.998], [-5.296, 4.126, -13.962], [-2.221, 4.23, -13.898], [-0.109, 5.528, -13.431], [-1.146, 1.81, -13.3], [-3.813, -1.048, -13.242], [-3.819, 3.176, -12.227], [-4.99, 0.569, -11.252], [-1.547, 3.82, -10.974], [-0.006, 7.188, -9.142], [-4.18, -0.007, -8.938], [-2.07, 3.579, -8.591], [-4.32, 2.423, -8.054], [-1.985, -1.108, -8.059], [-6.184, -1.395, -8.042], [-6.256, -1.204, -5.5], [-2.085, 6.019, -5.5], [-4.17, 2.408, -5.5], [-4.17, 0.0, -4.666], [0.0, 0.0, -4.666], [-2.085, 3.612, -4.666], [-4.17, 0.0, -2.112], [0.0, 0.0, -2.112], [-2.085, 3.612, -2.112], [-6.256, -1.204, -1.277], [-2.085, 6.019, -1.277], [-4.17, 2.408, -1.277], [-6.256, -1.204, 1.277], [-2.085, 6.019, 1.277], [-4.17, 2.408, 1.277], [-4.17, 0.0, 2.112], [0.0, 0.0, 2.112], [-2.085, 3.612, 2.112], [-4.17, 0.0, 4.666], [0.0, 0.0, 4.666], [-2.085, 3.612, 4.666], [-6.256, -1.204, 5.5], [-2.085, 6.019, 5.5], [-4.17, 2.408, 5.5], [-4.084, 2.471, 8.076], [-2.075, 5.912, 8.077], [-0.094, 2.449, 8.078], [-6.257, -3.614, 8.498], [-4.17, 0.001, 8.541], [-2.082, 3.609, 9.345], [-4.161, 0.008, 11.121], [-4.344, 4.106, 11.817], [-0.527, 5.324, 11.813], [-1.364, 1.401, 11.831], [-2.083, 3.609, 12.048], [-2.464, -0.707, 12.722], [-5.624, -1.112, 12.726], [-4.409, 1.835, 12.726], [-6.257, 3.619, 13.876], [-3.602, 4.558, 14.264], [-0.511, 4.461, 14.264], [-2.141, 1.835, 14.268], [-4.167, 0.005, 15.004], [-4.662, 2.689, 15.759], [-6.248, -1.765, 15.762], [-1.598, 6.313, 15.762], [-2.082, 3.616, 16.519], [-5.747, 0.907, 17.252], [-2.602, 0.921, 17.252], [-4.158, -1.816, 17.25], [-6.254, 3.617, 18.006], [-0.507, 2.725, 18.753], [-2.099, 5.43, 18.757], [-3.649, 2.702, 18.747], [-4.169, -0.002, 19.434]]}, "structure_relaxed_in_r2scan": {"lattice_angstrom": [[0.0, 7.223, 0.0], [-6.256, -3.612, 0.0], [1.639, 0.327, 37.505]], "species": ["Nb", "Nb", "Nb", "Rh", "Nb", "Nb", "Nb", "Rh", "Nb", "Nb", "Nb", "S", "S", "S", "S", "Cd", "Cd", "S", "S", "S", "Cd", "Cd", "Cd", "S", "S", "S", "Cd", "Cd", "Cd", "S", "S", "S", "Cd", "Cd", "Cd", "S", "S", "S", "Cd", "Cd", "Cd", "S", "S", "S", "Cd", "Cd", "Cd", "S", "S", "S", "Cd", "Cd", "Cd", "S", "S", "S", "S", "Rh", "Nb", "Nb", "Nb", "Rh", "Nb", "Nb", "Nb", "Rh", "Nb", "Nb", "Nb", "Rh", "Nb", "Nb", "Nb", "Rh", "Nb", "Nb", "Nb", "Rh"], "cartesian_positions_angstrom": [[-6.249, -3.088, -17.164], [-3.208, 0.598, -17.167], [-1.701, 5.004, -17.143], [-3.744, 3.256, -16.334], [-5.769, 1.34, -15.749], [-1.108, 2.375, -15.736], [-4.318, -1.253, -15.709], [-1.587, -0.38, -15.22], [-3.741, 1.38, -13.952], [-5.366, 4.075, -13.941], [-2.263, 4.155, -13.905], [-0.178, 5.46, -13.466], [-1.258, 1.72, -13.385], [-3.865, -1.136, -13.29], [-3.901, 3.194, -12.219], [-4.764, 0.562, -11.269], [-1.53, 3.852, -11.084], [-0.002, 7.212, -9.117], [-4.186, 0.007, -8.894], [-2.064, 3.604, -8.676], [-4.301, 2.456, -8.06], [-1.976, -1.113, -8.064], [-6.215, -1.358, -8.05], [-6.256, -1.204, -5.5], [-2.085, 6.019, -5.5], [-4.17, 2.408, -5.5], [-4.17, 0.0, -4.666], [0.0, 0.0, -4.666], [-2.085, 3.612, -4.666], [-4.17, 0.0, -2.112], [0.0, 0.0, -2.112], [-2.085, 3.612, -2.112], [-6.256, -1.204, -1.277], [-2.085, 6.019, -1.277], [-4.17, 2.408, -1.277], [-6.256, -1.204, 1.277], [-2.085, 6.019, 1.277], [-4.17, 2.408, 1.277], [-4.17, 0.0, 2.112], [0.0, 0.0, 2.112], [-2.085, 3.612, 2.112], [-4.17, 0.0, 4.666], [0.0, 0.0, 4.666], [-2.085, 3.612, 4.666], [-6.256, -1.204, 5.5], [-2.085, 6.019, 5.5], [-4.17, 2.408, 5.5], [-4.082, 2.484, 8.065], [-2.057, 5.938, 8.067], [-0.082, 2.452, 8.062], [-6.241, -3.6, 8.552], [-4.158, 0.012, 8.516], [-2.066, 3.629, 9.392], [-4.267, 0.014, 11.122], [-4.355, 4.174, 11.879], [-0.523, 5.373, 11.914], [-1.46, 1.385, 11.84], [-2.072, 3.613, 12.089], [-2.524, -0.719, 12.681], [-5.728, -1.161, 12.717], [-4.386, 1.901, 12.668], [-6.264, 3.567, 13.974], [-3.604, 4.515, 14.325], [-0.543, 4.449, 14.298], [-2.158, 1.802, 14.294], [-4.198, -0.013, 14.991], [-4.653, 2.623, 15.835], [-6.245, -1.781, 15.813], [-1.649, 6.275, 15.835], [-2.086, 3.569, 16.611], [-5.776, 0.872, 17.318], [-2.602, 0.888, 17.287], [-4.184, -1.868, 17.318], [-6.258, 3.585, 18.098], [-0.507, 2.674, 18.841], [-2.104, 5.404, 18.818], [-3.666, 2.634, 18.844], [-4.162, -0.045, 19.489]]}}], "notes_on_the_results": {"notes": ["in cell 1 the two interfaces together are rich in the semiconductor's anions, as the search could choose among a face's endings and add atoms; a real contact with fewer to draw on could have another barrier", "at electron barriers under 0.18 eV the Fermi level is inside r²SCAN's own conduction band, whose electrons may hold the barrier up", "a negative interface energy may mean that the two crystals gain by reacting, or may come from where a free chemical potential was put in its range. The barrier is that of the arrangements found, and another search could give a different one", "the search could add or remove atoms at the chemical potentials given, as if from a reservoir, and the interface energy includes what that gained; had the two crystals been their only source, with pure elements left over, the same cells would give 0.68 J/m², or less if those elements reacted in turn", "the calculated gap is 0.2 to 0.4 eV narrower than the measured one"]}, "run_times": ["structure search with the learned potential PET-MAD, 2 runs (78 to 139 atoms): 576 to 599 s each on 16 vCPUs (AMD EPYC, Intel Xeon).", "r²SCAN relaxation in our DFT code (78 atoms): 238 s on 16 vCPUs (AMD EPYC).", "r²SCAN single point in our DFT code (78 atoms): 268 s on 16 vCPUs (AMD EPYC)."]}